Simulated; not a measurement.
{"formula": "GeSbF5", "space_group": "P1", "property": "effective masses", "method": {"name": "r²SCAN+rVV10 without spin–orbit coupling or phonons, as the bare bands' conductivity masses, averaged over each edge's carriers at 300 K", "program": "The DFT code and BoltzTraP2 26.3.1", "known_error": "We have no test on bands as narrow as its holes', whose masses depend strongly on the functional, and whose real carriers often hop as small polarons, while in our tests the electrons' masses of 12 semiconductors were 8% off HSE06's."}, "notes": ["A carrier's mass is the harmonic mean over directions.", "The distance to the next band is the least at one k-point, among the states within 0.1 eV of the edge.", "Spin–orbit coupling on its heavy atoms can change the masses markedly.", "Coordinates of k are in the reciprocal axes of the conventional cell.", "The remaining notes are on the crystal's structure and ground state.", "The gap of a halide in r²SCAN+rVV10 is typically 25 to 35% too narrow, by our tests.", "With spin–orbit coupling a gap in r²SCAN+rVV10 is usually too narrow, so it needn't be nearer the real one than the gap without."], "caution": "The crystal's structure or ground state is in some doubt; see the notes after the results.", "values": {"electron_mass_mₑ": 2.0, "electron_masses_by_direction_mₑ": {"at 16° from [110]": 1.1, "at 12° from [1−11]": 1.9, "at 17° from [011]": 14}, "electron_density_of_states_mass_mₑ": 4.7, "effective_density_of_conduction_states_at_300_K_per_cm3": 2.6e+20, "conduction_bottom_at": "zone-boundary point k = (0, 0.5, 0)", "distance_to_the_next_conduction_band_eV": 0.19, "hole_mass_mₑ": 5.5, "hole_masses_by_direction_mₑ": {"at 11° from [1−11]": 4.2, "at 15° from [10−1]": 5.1, "at 14° from [111]": 9.3}, "hole_density_of_states_mass_mₑ": 5.1, "effective_density_of_valence_states_at_300_K_per_cm3": 2.9e+20, "valence_top_at": "zone-boundary point k = (0, 0.5, 0)", "distance_to_the_next_valence_band_eV": 0.16}, "structure": {"cell": {"a": 6.023, "b": 7.17, "c": 6.193, "alpha": 108.65, "beta": 95.47, "gamma": 114.74}, "sites": [["Ge", "1a", 0, 0, 0], ["Ge", "1a", 0.4404, 0.9417, 0.5485], ["Sb", "1a", 0.1802, 0.4368, 0.7548], ["Sb", "1a", 0.7216, 0.5239, 0.2638], ["F", "1a", 0.0807, 0.7967, 0.8109], ["F", "1a", 0.0995, 0.7778, 0.3207], ["F", "1a", 0.2881, 0.2669, 0.5216], ["F", "1a", 0.3529, 0.2298, 0.067], ["F", "1a", 0.3788, 0.6653, 0.6039], ["F", "1a", 0.5446, 0.8236, 0.2991], ["F", "1a", 0.6603, 0.5635, -0.0304], ["F", "1a", 0.8514, 0.3367, 0.0856], ["F", "1a", 0.875, 0.3357, 0.5156], ["F", "1a", 0.953, 0.0806, 0.7327]], "relaxed_in": "r²SCAN+rVV10", "starting_structure": "a calculated one from the Alexandria database"}, "ground_state": {"method": "r²SCAN+rVV10", "program": "dft", "energy_above_hull_meV_per_atom": 35, "magnetic_order": "none"}, "notes_on_the_results": {"notes": ["The remaining notes are on the crystal's structure and ground state.", "The crystal's relaxation moved far from the starting structure."]}, "run_times": {"this_property": ["r²SCAN+rVV10 single point with band energies, 5 runs (14 atoms, 48 k-points): from 15 s (bands at 148 k-points) to 35 s (bands at 320 k-points) on 16 vCPUs (AMD EPYC), summing to 2.0 min.", "BoltzTraP2, band interpolation and Boltzmann transport (14 atoms, 4 bands, 689 irreducible k-points): 19 s on 4 vCPUs (AMD EPYC).", "Together these used 33 vCPU-minutes."]}}